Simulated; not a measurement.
{"formula": "LaPtIn", "space_group": "P-62m", "property": "surface energy and work function", "of": {"face": "(1 0 -1 0)", "termination": "La, with Pt at 0.54 Å beneath it as cut"}, "method": {"name": "r²SCAN on a slab", "program": "dft", "known_error": "In our r²SCAN tests, work functions were 0.2 eV too low on average and up to 0.7 (37 faces of 16 crystals), and five elements' mean surface energies within 21% of measurement; compounds' are untested."}, "notes": ["The surface stress is rough: in our test on one face of a metal, it went from 0.8 to 1.9 N/m with the mesh and the thickness.", "The cut breaks 12.5 La–In (3.35 Å), 12.5 La–Pt (3.12 Å) and 6.2 Pt–In (2.99 Å) bonds per nm², for the two new faces together.", "The slab is bare and stoichiometric. A learned potential (PET-OMat) chose its cut and starting positions, from which r²SCAN relaxed it. A reconstruction may have been missed, and no other thickness was tried.", "The values leave out spin–orbit coupling."], "caution": "The crystal's structure or ground state is in some doubt; see the notes after the results.", "structure": {"cell": {"a": 7.774, "c": 4.129}, "sites": [["La", "3f", 0.4135, 0, 0], ["Pt", "1a", 0, 0, 0], ["Pt", "2d", "1/3", "2/3", 0.5], ["In", "3g", 0.7535, 0, 0.5]], "relaxed_in": "r²SCAN", "starting_structure": "a calculated one from the Materials Project", "slab": {"atoms": 18, "thickness_A": 13.5, "surface_cell": {"a": 4.13, "b": 7.77, "gamma": 90.0}}}, "values": {"surface_energy_J_per_m2": 1.16, "work_function_eV": 2.89, "tensile_surface_stress_averaged_over_directions_N_per_m": 1.1, "outer_atoms_move_out_from_slab_middle_A": {"La": -0.21}}, "ground_state": {"method": "r²SCAN", "program": "dft", "energy_above_hull_meV_per_atom": 0, "magnetic_order": "none"}, "notes_on_the_results": {"notes": ["Another cut of this face gives 1.16 J/m².", "The remaining notes are on the crystal's structure and ground state.", "Learned potentials relaxed some other structures of this formula and put them higher, and DFT didn't calculate them, so one may still be lower."]}, "run_times": {"this_property": ["The learned potential PET-OMat, first guess at the structure, which DFT may not use (9 atoms): 8 s on 4 vCPUs (AMD EPYC).", "The learned potential PET-OMat, screening and relaxations of candidate slabs, 3 runs (at most 112 atoms): from 20 s (1 face) to 2.2 min (10 faces) on 16 vCPUs, summing to 3.3 min.", "r²SCAN relaxation in a fixed cell, 5 runs (cell with vacuum): from 36 s (27 atoms, 25 k-points, 4 steps) to 7.5 min (72 atoms, 15 k-points, 5 steps) on 16 vCPUs (AMD EPYC), summing to 13 min.", "r²SCAN single point, 7 runs: from 29 s (27 atoms, 49 k-points, cell with vacuum) to 8.0 min (72 atoms, 28 k-points, cell with vacuum) on 16 vCPUs (AMD EPYC), summing to 17 min.", "r²SCAN single point, 3 runs (9 atoms): from 39 s (784 k-points) to 2.5 min (1,127 k-points) on 4 vCPUs (AMD EPYC), summing to 5.3 min.", "Together these used 9.4 vCPU-hours.", "These runs were for 5 cuts of its faces together."]}}